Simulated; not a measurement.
{"step": "SiF3N(CH3)2* → SiF2N(CH3)2* + F*", "face": "CoSi₂(111)", "about": "Part of a network of reactions for the thermal atomic layer deposition of CoSi2 on itself. The slab was cut from the crystal at rev-vdW-DF2's lattice (a = 5.349 Å), and is 10.7 Å thick, with its lowest 50% of atoms held and Si outermost. In rev-vdW-DF2 it had the lowest surface energy of 18 endings of 9 low-index faces that aren't polar, each in its smallest cell, at chemical potentials midway between those of the film's equilibria with its two neighbouring solids. In rev-vdW-DF2's tests of this slab with Cl, CO and an adatom, a finer k-mesh than the energies' moved an energy of adsorption by up to 0.02 eV (1.6%), a wider cell (where the site was the same) by 0.01 eV (1.2%), and more held layers by 0.09 eV (7.5%), where the percentages are of those energies' mean size.", "method": "Plane-wave PAW DFT in our DFT code. rev-vdW-DF2 made the structures and vibrations, from starts that learned potentials proposed, and r²SCAN+rVV10, optB88-vdW and RPBE are single points on those structures. optB88-vdW is close kin to rev-vdW-DF2, so their agreement shows little, and RPBE has no dispersion, so it binds large fragments too weakly. A star marks what is adsorbed. Each fragment is alone in its cell on a clean face, where a film that grows is crowded and rough. Energies are electronic, with no zero-point energy unless they say so. The slab is Co36Si72, with its lowest 54 atoms held, in a cell of 1.12 nm² by 27.5 Å, with a dipole correction. Its k-mesh is 2×2 shifted for structures and 3×3 shifted for energies, which are extrapolated from a Gaussian smearing of 0.2 eV. Each energy had a search for lower electronic states. rev-vdW-DF2's also tested for a magnet, and the other methods have spin only where it found one. Wavenumbers are with the slab held still, so by the reduced mass the stretch of a bond to one of its atoms is too low, by up to about half where that atom is much the lighter. Reactants and products are each at their lowest found, and apart, from runs that aren't among those timed here. For a metal complex that any cycle doses, a whole silane, H2, O2, O3 and N2O, that is only among the forms in which it lands from the gas. Free molecules and solids were relaxed in rev-vdW-DF2 too, in cells and meshes of their own, and each method has one cutoff for them and the slab. Atoms count as bonded within 1.22 times the sum of their covalent radii plus 0.1 Å, and hollows of different stacking aren't told apart.", "search": "The learned potential PET-MAD began 18 scans and 40 guesses with the bonds half made, and refined the lowest, which it also tried at 24 other places. Another learned potential climbed from 32 copies of the lowest tops. DFT tried 2 of the lowest paths, and a lower one may exist. Moves between sites and conformers are taken to be faster than the step. One calculator jumped between all these structures, which is the likely cause of any warning on its trajectory's energy.", "known_errors": ["Against 15 barriers of small molecules on Ru, Rh, Ir and NiAl, derived from measurements (three are those of functionals that match molecular beams, one of them RPBE), the mean absolute error was 0.41 eV (46% of the mean size) in rev-vdW-DF2, 0.50 (55%) in r²SCAN+rVV10, 0.35 (39%) in optB88-vdW and 0.16 (18%) in RPBE. On average rev-vdW-DF2 put the 7 from the gas 0.56 eV (77%) too low, the 5 splittings on the surface 0.29 eV (31%) too low and the 3 recombinations 0.28 eV (22%) too high. In rev-vdW-DF2, 29 differences between them of over 0.2 eV (0.87 on average) were 58% off, and 86% had the right sign. So rev-vdW-DF2 missed our pass mark (0.2 eV and 25%, with differences under 50% off and 85% right in sign). RPBE met it. Trends between faces are barely tested. No measured case had a halogen, a precursor or a large ligand, or was on Mo or a silicide.", "A random 162 steps were searched again on PET-MAD alone, about three times as hard and from another seed. In rev-vdW-DF2 its top was over 0.1 eV lower (about 14% of a typical barrier) in 24, and that much higher in 11. Only 10 of the lower ones were converged saddles that lead to the products, and those were at most 0.5 eV lower.", "As a test of the program alone, VASP made r²SCAN+rVV10 single points on the same structures for 1099 steps of smaller fragments without spin. Its barriers differed from our DFT code's by a mean 0.004 eV (0.6% of their mean size), and by at most 0.03."], "outcome": "The top is a saddle that was converged on DFT's forces, with a negative curvature along its mode. DFT relaxations from its two sides gave the structures before and after it. Those could stop at 0.05 eV/Å, so either may be a shelf and no true minimum. The saddle's mode hardly changes the reacting Si–F distance, so it's mainly another motion, such as a turn, a slide or an approach to the slab.", "top_above_the_reactants_eV": {"rev-vdW-DF2": 0.48, "r²SCAN+rVV10": 0.41, "optB88-vdW": 0.55, "RPBE": 0.78, "range": "0.37 eV, 67% of their mean size (0.14 eV without RPBE)"}, "top_above_the_free_molecule_eV": {"rev-vdW-DF2": -0.05, "r²SCAN+rVV10": -0.21, "optB88-vdW": -0.07, "RPBE": 1.16, "range": "1.37 eV, 368% of their mean size (0.16 eV without RPBE)", "signs": "differ, but only by RPBE's"}, "reaction_energy_eV": {"rev-vdW-DF2": -0.72, "r²SCAN+rVV10": -0.9, "optB88-vdW": -0.6, "RPBE": -0.49, "range": "0.41 eV, 61% of their mean size (0.30 eV without RPBE)", "signs": "agree"}, "rates": {"about": "By transition-state theory, at kT/h over the highest in free energy of the top and the two sides, with no tunnelling, diffusion or count of equivalent paths. Where two fragments meet, a constant is per site, and is to be multiplied by both coverages. The adsorbate's atoms vibrate harmonically on a rigid slab, with imaginary modes and those under 50 cm⁻¹ raised to that, which understates the entropy of what is loosely bound.", "°C": [200, 300, 400], "forward": {"rev-vdW-DF2_zero_point_change_to_the_top_eV": 0.0, "rev-vdW-DF2_prefactor_over_the_top_at_300_°C_per_s": "1.2e+11", "log10_rate_constant_per_s": {"rev-vdW-DF2": [6.0, 6.9, 7.5], "r²SCAN+rVV10": [6.7, 7.5, 8.0], "optB88-vdW": [5.2, 6.2, 6.9], "RPBE": [2.7, 4.2, 5.2], "range": [4.0, 3.3, 2.8], "range_without_RPBE": [1.5, 1.3, 1.1]}}, "backward": {"rev-vdW-DF2_zero_point_change_to_the_top_eV": 0.01, "rev-vdW-DF2_prefactor_over_the_top_at_300_°C_per_s": "2.4e+12", "log10_rate_constant_per_s": {"rev-vdW-DF2": [-0.5, 1.8, 3.3], "r²SCAN+rVV10": [-1.7, 0.7, 2.5], "optB88-vdW": [0.0, 2.1, 3.6], "RPBE": [-1.4, 1.0, 2.7], "range": [1.7, 1.4, 1.1], "range_without_RPBE": [1.7, 1.4, 1.1]}}, "from_the_gas": {"about": "Of an ideal gas that is trapped at every collision, and then either leaves or takes this step, on 15 sites a nm².", "collisions_per_site_and_s_at_10_Pa": [7100.0, 6500.0, 6000.0], "log10_chance_per_collision": {"rev-vdW-DF2": [-6.1, -6.0, -5.9], "r²SCAN+rVV10": [-4.4, -4.6, -4.7], "optB88-vdW": [-5.9, -5.8, -5.8], "RPBE": [-19.0, -16.6, -15.0], "range": [14.6, 12.0, 10.3], "range_without_RPBE": [1.7, 1.4, 1.2]}}}, "in_rev-vdW-DF2": {"apart": {"SiF3N(CH3)2*": "no bond to the slab", "SiF2N(CH3)2*": "N to 1 Si; Si to 1 Co and 2 Si", "F*": "F to 1 Si"}, "along_the_path": {"before": {"eV_against_the_top_on_the_structures_mesh": -0.48, "parting_Si10–F12_Å": 1.58, "bonded": "no bond to the slab"}, "top": {"eV_against_the_top_on_the_structures_mesh": 0.0, "parting_Si10–F12_Å": 1.62, "bonded": "N to 1 Si"}, "after": {"eV_against_the_top_on_the_structures_mesh": -1.03, "parting_Si10–F12_Å": 2.74, "bonded": "N to 1 Si; Si to 1 Co and 2 Si; F to 1 Si"}}, "at_the_top": {"bonds_to_the_slab_Å": {"N5–Si(s)": [1.95]}, "own_bonds_Å": {"C1–N5": 1.5, "N5–C6": 1.5, "N5–Si10": 1.91, "Si10–F11": 1.61, "Si10–F12": 1.62, "Si10–F13": 1.63}, "bader_charge_e": -0.43, "bader_charges_e": {"C1": 0.26, "N5": -1.48, "C6": 0.26, "Si10": 2.89, "F11": -0.87, "F12": -0.88, "F13": -0.84}, "work_function_eV": {"clean": 5.15, "with_it": 4.94}, "largest_move_of_a_slab_atom_Å": 0.13, "wavenumbers_cm-1": "78i 45 66 79 89 154 175 230 238 250 284 293 296 331 355 422 483 574 747 788 841 868 976 1073 1087 1153 1197 1378 1406 1420 1430 1441 1450 2942 2943 3015 3023 3047 3064", "structure_Å": "C1 0.00 0.00 2.54; H2 0.42 0.97 2.26; H3 0.01 -0.12 3.63; H4 0.60 -0.80 2.08; N5 -1.41 -0.08 2.05; C6 -2.22 0.94 2.80; H7 -3.26 0.90 2.47; H8 -2.15 0.75 3.88; H9 -1.81 1.94 2.57; Si10 -2.05 -1.86 2.36; F11 -3.63 -1.61 2.43; F12 -1.77 -3.45 2.31; F13 -1.62 -1.74 3.93; Si(s) -1.54 0.12 0.12"}}, "notes": ["SiF3N(CH3)2* is taken as it lands from the gas, with no full bond from its Si to the slab. A form with one may be much lower, and may be the one in which it lands on another face.", "In RPBE the reactant lies above the free molecule at this structure, so that method's rates here mean little."], "run_times": ["a search for a fragment's poses with the learned potential PET-MAD (121 atoms): 2,734 s on 16 vCPUs (Intel Xeon).", "a search for a step's saddles with the learned potential PET-MAD (121 atoms): 1,773 s on 16 vCPUs (AMD EPYC).", "rev-vdW-DF2 search for a saddle and its ends in our DFT code, with the learned potential PET-MAD choosing the steps (121 atoms): 1,557 s on 16 vCPUs (Intel Xeon).", "rev-vdW-DF2 relaxation of a slab in our DFT code (108 atoms): 32 s on 16 vCPUs (AMD EPYC).", "rev-vdW-DF2 single point on a slab in our DFT code, with a search for lower electronic states, 3 runs (108 to 121 atoms): 19 to 308 s each on 16 vCPUs (AMD EPYC).", "r²SCAN+rVV10 single point on a slab in our DFT code, with a search for lower electronic states, 2 runs (108 to 121 atoms): 115 to 152 s each on 16 vCPUs (AMD EPYC).", "optB88-vdW single point on a slab in our DFT code, with a search for lower electronic states, 2 runs (108 to 121 atoms): 45 to 68 s each on 16 vCPUs (AMD EPYC).", "RPBE single point on a slab in our DFT code, with a search for lower electronic states, 2 runs (108 to 121 atoms): 34 to 90 s each on 16 vCPUs (AMD EPYC, Intel Xeon).", "searches for saddles and their ends with a learned potential, and not DFT (121 atoms): 21 s on one shared H100.", "rev-vdW-DF2 force constants of an adsorbate by finite differences in our DFT code, 3 runs (121 atoms): 365 to 767 s each on 16 vCPUs (AMD EPYC, Intel Xeon)."]}